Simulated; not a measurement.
{"formula": "RhSiTe3", "space_group": "R-3", "property": "electric field gradients and quadrupole couplings", "method": {"name": "r²SCAN+rVV10", "program": "dft", "known_error": "In our tests on 74 crystals, 83 quadrupole couplings of various elements lay typically 10% from the measured ones, and within 25% four times in five, though small ones can be far off."}, "notes": ["The gradients are for atoms at rest. Vzz is the tensor's principal value of largest size.", "Spin–orbit coupling is left out, which can move the gradients at and beside Te. In our tests it moved some heavy elements' by next to nothing, and Bi's in Bi₂Se₃ by over half.", "The remaining notes are on the crystal's structure and ground state.", "Without spin–orbit coupling, a narrow gap in r²SCAN+rVV10 of a compound of Sb, Te, Hg or Tl can be too wide as well as too narrow.", "With spin–orbit coupling a gap in r²SCAN+rVV10 is usually too narrow, so it needn't be nearer the real one than the gap without."], "structure": {"cell": {"a": 6.754, "c": 20.093}, "sites": [["Rh", "6c", 0, 0, 0.1654], ["Si", "6c", 0, 0, 0.4435], ["Te", "18f", 0.0039, 0.3718, 0.4196]], "relaxed_in": "r²SCAN+rVV10", "starting_structure": "a calculated one from the Alexandria database"}, "values": {"sites": {"Rh": {"Vzz_1e21_V_per_m2": 1.23, "asymmetry": 0.0, "Vzz_axis": "along c"}, "Si": {"Vzz_1e21_V_per_m2": -3.25, "asymmetry": 0.0}, "Te": {"Vzz_1e21_V_per_m2": 32.6, "asymmetry": 0.57}}}, "ground_state": {"method": "r²SCAN+rVV10", "program": "dft", "energy_above_hull_meV_per_atom": 31, "magnetic_order": "none"}, "notes_on_the_results": {"notes": ["By Löwdin's projections, Rh's d orbitals hold 8.34 electrons, and dxy + dx²−y² − (dxz + dyz)/2 − dz² is +0.05, with z along the axis of Vzz. These counts move charge from anions to cations, so they compare only between sites with like neighbours, and to about 0.03 electron. A positive imbalance makes Vzz more positive, but uneven p orbitals, which aren't counted, often outweigh it."]}, "run_times": {"this_property": ["r²SCAN+rVV10 single point with electric field gradients (10 atoms, 196 k-points): 20 s on 4 vCPUs (AMD EPYC).", "r²SCAN+rVV10 single point (10 atoms, 196 k-points): 28 s on 4 vCPUs (AMD EPYC).", "Together these used 3.2 vCPU-minutes."]}}